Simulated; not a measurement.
{"formula": "CoSeO3·H2O", "space_group": "P2_1/c", "property": "orbital make-up of the electronic states", "method": {"name": "r²SCAN+U+rVV10 (U = 2.3 eV on Co), with Löwdin's projections of the states", "program": "our DFT code", "known_error": "In our tests on eleven compounds of Cr to Ni, VASP's U, which acts on other orbitals than our DFT code's, gave the d states 1 to 9 points more of the valence edge, in one made the lowest empty state another band's, and moved the d states' centre up by up to 0.4 eV and the anion's p down by up to 0.6 in the five where those were compared, while another choice of orbitals often changes a share by 10 to 60% of itself."}, "notes": ["Our DFT code projects the states on free atoms' orbitals, made orthogonal by Löwdin's method, and our own script averages over energy, so counts and shares are approximate.", "A shell's centre is the mean energy of the middle 80% of its filled states, over all its element's atoms, and its marks are the means around their 10% and 90% points. Its count includes its share of the bonds, so a formally empty shell has one too.", "What a shell has below the lowest energy that is counted, as in the 2s bands of N, O and F, is left out, so its count can be short.", "Energies are from the valence-band top, and states are counted down to −12 eV. A shell may have gaps between its marks, so its centre is a mean and needn't be a level. Weight in a distant band can pull a mark far out, and the centre too.", "The U lowers the filled states of the shell that it acts on and raises the empty ones, so these figures depend on its size.", "The shares of the highest filled and the lowest empty state are means over any states that are degenerate with them. Those within 0.3 eV can differ, since a flatter band nearby can outweigh that state.", "The rest of the states lies in shells that aren't named, such as most elements' outer s, or in no orbital, as between the atoms. Most metals' empty p shells aren't projected on, so their neighbours' counts and shares take in part of that weight.", "These states are calculated without spin–orbit coupling, which would split Se 4p.", "The remaining notes are on the crystal's structure and ground state.", "In our tests on oxides, the gap in r²SCAN with a U missed measured ones by 0.5 eV on average, and was about as often too wide as too narrow.", "r²SCAN+U+rVV10 can choose the wrong magnetic order, or give one to a crystal that really has none."], "caution": "The crystal's structure or ground state is in some doubt; see the notes after the results.", "values": {"filled_shells": {"Co 3d": {"electrons_per_atom": 7.2, "centre_eV": -2.38, "lower_mark_eV": -5.2, "upper_mark_eV": -0.3}, "H 1s": {"electrons_per_atom": 0.4, "centre_eV": -7.8, "lower_mark_eV": -8.4, "upper_mark_eV": -4.7}, "Se 4p": {"electrons_per_atom": 2.1, "centre_eV": -5.25, "lower_mark_eV": -7.1, "upper_mark_eV": -1.6}, "O 2p": {"electrons_per_atom": 5.0, "centre_eV": -3.73, "lower_mark_eV": -7.4, "upper_mark_eV": -1.2}}, "shares_within_0.3_eV_of_the_valence_band_top_percent": {"Co 3d": 64, "O 2p": 31, "Se 4p": 2, "the rest": 3}, "shares_within_0.3_eV_of_the_conduction_band_bottom_percent": {"Co 3d": 88, "Se 4p": 5, "O 2p": 4, "the rest": 3}, "shares_of_the_highest_filled_state_percent": {"Co 3d": 63, "O 2p": 34, "Se 4p": 2, "the rest": 1}, "shares_of_the_lowest_empty_state_percent": {"Co 3d": 85, "Se 4p": 7, "O 2p": 4, "H 1s": 1, "the rest": 4}}, "structure": {"cell": {"a": 5.657, "b": 4.761, "c": 13.16, "beta": 103.16}, "sites": [["Co", "4e", 0.2383, 0.1829, 0.2315], ["H", "4e", 0.0255, 0.7093, 0.612], ["H", "4e", 0.3015, 0.7348, 0.1279], ["Se", "4e", 0.3317, 0.7316, 0.9016], ["O", "4e", 0.0676, 0.5859, 0.827], ["O", "4e", 0.1789, 0.6163, 0.6118], ["O", "4e", 0.309, 0.0708, 0.8696], ["O", "4e", 0.4836, 0.0865, 0.6747]], "relaxed_in": "r²SCAN+U+rVV10 (U = 2.3 eV on Co)", "starting_structure": "a calculated one from the Materials Project"}, "ground_state": {"method": "r²SCAN+U+rVV10", "program": "our DFT code", "energy_above_hull_meV_per_atom": 8, "magnetic_order": "antiferromagnetic"}, "notes_on_the_results": {"notes": ["The remaining notes are on the crystal's structure and ground state.", "The electrons with a U may settle in several states, and this is the lowest that a search found in this cell."]}, "run_times": {"this_property": ["Our DFT code, r²SCAN+U+rVV10 single point with density of states (32 atoms, 90 k-points, 600-point k-mesh for the density of states, spin-polarised): 5.0 min on 16 vCPUs (AMD EPYC)."]}}